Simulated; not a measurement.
{"material": "amorphous Hf₀.₈Nb₀.₂O₂.₁ on GaN", "family": "amorphous insulators on GaN and silicon carbide", "design": {"channel": "GaN", "host": "Hf", "guest": "Nb", "share": 0.2, "nitrogen": 0}, "what": "one periodic stack of amorphous Hf₀.₈Nb₀.₂O₂.₁ and GaN(0001), with two interfaces", "formula": "Ga120Hf24Nb6H18N120O72", "method": "Quenched from the melt with the learned potential PET-MAD, and partly relaxed in r²SCAN with the channel's inner planes held. The barriers use this stack's line-up, HSE06 edges for the channel, and dielectric-dependent PBE0 edges for the vibrating glass. The channel is two mirrored halves, whose backs are capped with hydrogen and face each other across a gap.", "check_against_measurements": {"summary": "Barriers for holes were compared with 18 photoemission values from three groups, mostly of simple oxides on GaN. A change of insulator within one group's values was 0.63 eV off, against 1.03 eV for predicting no change, but among the metal oxides alone it was hardly better than predicting no change. Barriers for electrons failed the same check (1.6 eV off, no better than no change), and oxynitrides, the interface's own dipole and the other properties are unchecked.", "properties": {"barrier for holes": {"bar": "missed, with an error in a change of 0.63 eV, where 0.5 was allowed and predicting no change gives 1.03", "least_change_taken_as_resolved": "0.65 eV"}}, "failed": {"barrier for electrons": "an error in a change of 1.63 eV, against a bar of 0.50 and 1.60 for predicting no change"}}, "known_limit": "Against 12 measured cases on GaN and SiC, ten of this method's conduction edges were within about 0.8 eV, as often high as low. MgO's was about 3 eV too low, and that of an oxide of Al and Ti 1.5 eV too high. So a change in the barrier for electrons between insulators was no better than predicting none.", "caveats": ["By our own rule, a cell is partly crystallised if its cations' strongest Bragg peak is over half a perfect crystal's. Glassy ones have 0.15 to 0.4 of it, and some lie between.", "The hybrid's gaps of these glasses can miss those of real films by about 2 eV either way. Silica's is 9.9 eV against a measured 8.9 (Afanas'ev and Stesmans, 2000), and MgO's barriers on GaN are 2.3 eV for holes and 0.1 for electrons, against a measured 1.2 and 2.8 (Supardan and colleagues, 2019)."], "against_photoemission": "This very pair wasn't compared. In the check's HfO₂ on GaN, the barrier for holes is 0.31 eV above the median of 2 series of measurements (whose values span 1.3 eV). This design may miss by another amount.", "quench_ps": 13.8, "partly_crystallised": false, "strongest_bragg_peak_of_the_cations": 0.332, "barriers_ev": {"electrons": 1.519, "holes": 0.88}, "r2scan_gap_at_one_k_point_ev": 2.296, "largest_force_left_ev_angstrom": 0.05, "structure_from_learned_potential": {"lattice_angstrom": [[9.567, 5.524, 0.0], [-9.567, 5.524, 0.0], [0.0, 0.0, 44.413]], "sites_fractional": [["Ga", 0.9987, 0.4965, 0.6326], ["Ga", 0.1668, 0.8313, 0.6313], ["Ga", 0.9992, 0.9995, 0.6306], ["Ga", 0.1683, 0.335, 0.6305], ["Ga", 0.3347, 0.6684, 0.6305], ["Ga", 0.3294, 0.165, 0.6312], ["Ga", 0.5006, 0.4977, 0.6301], ["Ga", 0.6653, 0.837, 0.6322], ["Ga", 0.4962, 0.0023, 0.6336], ["Ga", 0.6666, 0.3294, 0.6315], ["Ga", 0.8309, 0.6668, 0.6315], ["Ga", 0.8352, 0.1659, 0.6326], ["N", 0.1643, 0.6626, 0.6179], ["N", 0.3313, 0.9997, 0.6166], ["N", 0.1647, 0.1672, 0.6169], ["N", 0.3345, 0.501, 0.6161], ["N", 0.4992, 0.8378, 0.6179], ["N", 0.4996, 0.3294, 0.6174], ["N", 0.6648, 0.6692, 0.6176], ["N", 0.833, 0.0001, 0.6167], ["N", 0.6673, 0.163, 0.618], ["N", 0.8333, 0.4989, 0.6175], ["N", 1.0, 0.8324, 0.6176], ["N", 0.9997, 0.3329, 0.6173], ["Ga", 0.166, 0.6657, 0.5735], ["Ga", 0.3336, 1.0, 0.5733], ["Ga", 0.1664, 0.1667, 0.573], ["Ga", 0.3334, 0.5001, 0.5728], ["Ga", 0.5004, 0.8348, 0.5737], ["Ga", 0.5001, 0.3324, 0.5732], ["Ga", 0.6666, 0.6676, 0.5734], ["Ga", 0.8332, 0.0003, 0.5732], ["Ga", 0.6667, 0.1656, 0.5739], ["Ga", 0.8336, 0.4997, 0.5736], ["Ga", 0.0002, 0.8331, 0.5734], ["Ga", 0.9995, 0.3332, 0.5734], ["N", 0.0, 0.5, 0.5589], ["N", 0.1667, 0.8333, 0.5589], ["N", 0.0, 0.0, 0.5589], ["N", 0.1667, 0.3333, 0.5589], ["N", 0.3333, 0.6667, 0.5589], ["N", 0.3333, 0.1667, 0.5589], ["N", 0.5, 0.5, 0.5589], ["N", 0.6667, 0.8333, 0.5589], ["N", 0.5, 0.0, 0.5589], ["N", 0.6667, 0.3333, 0.5589], ["N", 0.8333, 0.6667, 0.5589], ["N", 0.8333, 0.1667, 0.5589], ["Ga", 0.0, 0.5, 0.5148], ["Ga", 0.1667, 0.8333, 0.5148], ["Ga", 0.0, 0.0, 0.5148], ["Ga", 0.1667, 0.3333, 0.5148], ["Ga", 0.3333, 0.6667, 0.5148], ["Ga", 0.3333, 0.1667, 0.5148], ["Ga", 0.5, 0.5, 0.5148], ["Ga", 0.6667, 0.8333, 0.5148], ["Ga", 0.5, 0.0, 0.5148], ["Ga", 0.6667, 0.3333, 0.5148], ["Ga", 0.8333, 0.6667, 0.5148], ["Ga", 0.8333, 0.1667, 0.5148], ["N", 0.1667, 0.6667, 0.5004], ["N", 0.3333, 1.0, 0.5004], ["N", 0.1667, 0.1667, 0.5004], ["N", 0.3333, 0.5, 0.5004], ["N", 0.5, 0.8333, 0.5004], ["N", 0.5, 0.3333, 0.5004], ["N", 0.6667, 0.6667, 0.5004], ["N", 0.8333, 1.0, 0.5004], ["N", 0.6667, 0.1667, 0.5004], ["N", 0.8333, 0.5, 0.5004], ["N", 0.0, 0.8333, 0.5004], ["N", 1.0, 0.3333, 0.5004], ["Ga", 0.1667, 0.6667, 0.4563], ["Ga", 0.3333, 1.0, 0.4563], ["Ga", 0.1667, 0.1667, 0.4563], ["Ga", 0.3333, 0.5, 0.4563], ["Ga", 0.5, 0.8333, 0.4563], ["Ga", 0.5, 0.3333, 0.4563], ["Ga", 0.6667, 0.6667, 0.4563], ["Ga", 0.8333, 1.0, 0.4563], ["Ga", 0.6667, 0.1667, 0.4563], ["Ga", 0.8333, 0.5, 0.4563], ["Ga", 0.0, 0.8333, 0.4563], ["Ga", 1.0, 0.3333, 0.4563], ["N", 0.0, 0.5, 0.4419], ["N", 0.1667, 0.8333, 0.4419], ["N", 0.0, 0.0, 0.4419], ["N", 0.1667, 0.3333, 0.4419], ["N", 0.3333, 0.6667, 0.4419], ["N", 0.3333, 0.1667, 0.4419], ["N", 0.5, 0.5, 0.4419], ["N", 0.6667, 0.8333, 0.4419], ["N", 0.5, 0.0, 0.4419], ["N", 0.6667, 0.3333, 0.4419], ["N", 0.8333, 0.6667, 0.4419], ["N", 0.8333, 0.1667, 0.4419], ["Ga", 0.0, 0.5, 0.3978], ["Ga", 0.1667, 0.8333, 0.3978], ["Ga", 0.0, 0.0, 0.3978], ["Ga", 0.1667, 0.3333, 0.3978], ["Ga", 0.3333, 0.6667, 0.3978], ["Ga", 0.3333, 0.1667, 0.3978], ["Ga", 0.5, 0.5, 0.3978], ["Ga", 0.6667, 0.8333, 0.3978], ["Ga", 0.5, 0.0, 0.3978], ["Ga", 0.6667, 0.3333, 0.3978], ["Ga", 0.8333, 0.6667, 0.3978], ["Ga", 0.8333, 0.1667, 0.3978], ["N", 0.1667, 0.6667, 0.3834], ["N", 0.3333, 1.0, 0.3834], ["N", 0.1667, 0.1667, 0.3834], ["N", 0.3333, 0.5, 0.3834], ["N", 0.5, 0.8333, 0.3834], ["N", 0.5, 0.3333, 0.3834], ["N", 0.6667, 0.6667, 0.3834], ["N", 0.8333, 1.0, 0.3834], ["N", 0.6667, 0.1667, 0.3834], ["N", 0.8333, 0.5, 0.3834], ["N", 0.0, 0.8333, 0.3834], ["N", 1.0, 0.3333, 0.3834], ["H", 0.3333, 1.0, 0.3605], ["H", 0.1667, 0.1667, 0.3605], ["H", 0.3333, 0.5, 0.3605], ["H", 0.5, 0.8333, 0.3605], ["H", 0.6667, 0.6667, 0.3605], ["H", 0.6667, 0.1667, 0.3605], ["H", 0.8333, 0.5, 0.3605], ["H", 0.0, 0.8333, 0.3605], ["H", 1.0, 0.3333, 0.3605], ["Ga", 0.9965, 0.499, 0.0082], ["Ga", 0.1589, 0.8361, 0.9989], ["Ga", 0.9959, 0.0036, 0.0026], ["Ga", 0.1652, 0.339, 0.0017], ["Ga", 0.3325, 0.6686, 0.0011], ["Ga", 0.3253, 0.1646, 0.9996], ["Ga", 0.4928, 0.4959, 0.9989], ["Ga", 0.6625, 0.8341, 0.9978], ["Ga", 0.4949, 0.9988, 0.9984], ["Ga", 0.6672, 0.3362, 0.0003], ["Ga", 0.8317, 0.6689, 0.9998], ["Ga", 0.8255, 0.1655, 0.9994], ["N", 0.1637, 0.6691, 0.0138], ["N", 0.3296, 0.9991, 0.0136], ["N", 0.1639, 0.1724, 0.0154], ["N", 0.3319, 0.5038, 0.0156], ["N", 0.4977, 0.8353, 0.014], ["N", 0.4975, 0.3304, 0.0137], ["N", 0.6613, 0.6658, 0.0126], ["N", 0.8256, 0.9996, 0.0146], ["N", 0.66, 0.1658, 0.0141], ["N", 0.8306, 0.5011, 0.016], ["N", 0.9943, 0.835, 0.0155], ["N", 0.9924, 0.3297, 0.0155], ["Ga", 0.1684, 0.6692, 0.059], ["Ga", 0.3337, 0.0003, 0.0578], ["Ga", 0.1669, 0.1674, 0.0589], ["Ga", 0.334, 0.5007, 0.0589], ["Ga", 0.5009, 0.8345, 0.0581], ["Ga", 0.4995, 0.3328, 0.0579], ["Ga", 0.6656, 0.6669, 0.0574], ["Ga", 0.8316, 0.9994, 0.0584], ["Ga", 0.6655, 0.1662, 0.058], ["Ga", 0.8311, 0.5, 0.0598], ["Ga", 0.9993, 0.8333, 0.0588], ["Ga", 0.9988, 0.3307, 0.0596], ["N", 0.0, 0.5, 0.0729], ["N", 0.1667, 0.8333, 0.0729], ["N", 0.0, 0.0, 0.0729], ["N", 0.1667, 0.3333, 0.0729], ["N", 0.3333, 0.6667, 0.0729], ["N", 0.3333, 0.1667, 0.0729], ["N", 0.5, 0.5, 0.0729], ["N", 0.6667, 0.8333, 0.0729], ["N", 0.5, 0.0, 0.0729], ["N", 0.6667, 0.3333, 0.0729], ["N", 0.8333, 0.6667, 0.0729], ["N", 0.8333, 0.1667, 0.0729], ["Ga", 0.0, 0.5, 0.117], ["Ga", 0.1667, 0.8333, 0.117], ["Ga", 0.0, 0.0, 0.117], ["Ga", 0.1667, 0.3333, 0.117], ["Ga", 0.3333, 0.6667, 0.117], ["Ga", 0.3333, 0.1667, 0.117], ["Ga", 0.5, 0.5, 0.117], ["Ga", 0.6667, 0.8333, 0.117], ["Ga", 0.5, 0.0, 0.117], ["Ga", 0.6667, 0.3333, 0.117], ["Ga", 0.8333, 0.6667, 0.117], ["Ga", 0.8333, 0.1667, 0.117], ["N", 0.1667, 0.6667, 0.1314], ["N", 0.3333, 1.0, 0.1314], ["N", 0.1667, 0.1667, 0.1314], ["N", 0.3333, 0.5, 0.1314], ["N", 0.5, 0.8333, 0.1314], ["N", 0.5, 0.3333, 0.1314], ["N", 0.6667, 0.6667, 0.1314], ["N", 0.8333, 1.0, 0.1314], ["N", 0.6667, 0.1667, 0.1314], ["N", 0.8333, 0.5, 0.1314], ["N", 0.0, 0.8333, 0.1314], ["N", 1.0, 0.3333, 0.1314], ["Ga", 0.1667, 0.6667, 0.1754], ["Ga", 0.3333, 1.0, 0.1754], ["Ga", 0.1667, 0.1667, 0.1754], ["Ga", 0.3333, 0.5, 0.1754], ["Ga", 0.5, 0.8333, 0.1754], ["Ga", 0.5, 0.3333, 0.1754], ["Ga", 0.6667, 0.6667, 0.1754], ["Ga", 0.8333, 1.0, 0.1754], ["Ga", 0.6667, 0.1667, 0.1754], ["Ga", 0.8333, 0.5, 0.1754], ["Ga", 0.0, 0.8333, 0.1754], ["Ga", 1.0, 0.3333, 0.1754], ["N", 0.0, 0.5, 0.1898], ["N", 0.1667, 0.8333, 0.1898], ["N", 0.0, 0.0, 0.1898], ["N", 0.1667, 0.3333, 0.1898], ["N", 0.3333, 0.6667, 0.1898], ["N", 0.3333, 0.1667, 0.1898], ["N", 0.5, 0.5, 0.1898], ["N", 0.6667, 0.8333, 0.1898], ["N", 0.5, 0.0, 0.1898], ["N", 0.6667, 0.3333, 0.1898], ["N", 0.8333, 0.6667, 0.1898], ["N", 0.8333, 0.1667, 0.1898], ["Ga", 0.0, 0.5, 0.2339], ["Ga", 0.1667, 0.8333, 0.2339], ["Ga", 0.0, 0.0, 0.2339], ["Ga", 0.1667, 0.3333, 0.2339], ["Ga", 0.3333, 0.6667, 0.2339], ["Ga", 0.3333, 0.1667, 0.2339], ["Ga", 0.5, 0.5, 0.2339], ["Ga", 0.6667, 0.8333, 0.2339], ["Ga", 0.5, 0.0, 0.2339], ["Ga", 0.6667, 0.3333, 0.2339], ["Ga", 0.8333, 0.6667, 0.2339], ["Ga", 0.8333, 0.1667, 0.2339], ["N", 0.1667, 0.6667, 0.2483], ["N", 0.3333, 1.0, 0.2483], ["N", 0.1667, 0.1667, 0.2483], ["N", 0.3333, 0.5, 0.2483], ["N", 0.5, 0.8333, 0.2483], ["N", 0.5, 0.3333, 0.2483], ["N", 0.6667, 0.6667, 0.2483], ["N", 0.8333, 1.0, 0.2483], ["N", 0.6667, 0.1667, 0.2483], ["N", 0.8333, 0.5, 0.2483], ["N", 0.0, 0.8333, 0.2483], ["N", 1.0, 0.3333, 0.2483], ["H", 0.3333, 1.0, 0.2713], ["H", 0.1667, 0.1667, 0.2713], ["H", 0.3333, 0.5, 0.2713], ["H", 0.5, 0.8333, 0.2713], ["H", 0.6667, 0.6667, 0.2713], ["H", 0.6667, 0.1667, 0.2713], ["H", 0.8333, 0.5, 0.2713], ["H", 0.0, 0.8333, 0.2713], ["H", 1.0, 0.3333, 0.2713], ["Nb", 0.8419, 0.9795, 0.6969], ["O", 0.1367, 0.9326, 0.7261], ["Hf", 0.3226, 0.2941, 0.8174], ["O", 0.4707, 0.1857, 0.9172], ["O", 0.5352, 0.6637, 0.7854], ["O", 0.9909, 0.0234, 0.9618], ["Hf", 0.6484, 0.9739, 0.8639], ["O", 0.7849, 0.5963, 0.8967], ["O", 0.4698, 0.5901, 0.7268], ["O", 0.1803, 0.3606, 0.6721], ["Hf", 0.8422, 0.4551, 0.7628], ["Nb", 0.3619, 0.0529, 0.8814], ["O", 0.6833, 0.0713, 0.7283], ["O", 0.2606, 0.4135, 0.9089], ["Hf", 0.8453, 0.5197, 0.9297], ["Hf", 0.6021, 0.1708, 0.7071], ["O", 0.8162, 0.6448, 0.672], ["O", 0.7337, 0.3407, 0.9006], ["O", 0.4777, 0.033, 0.6742], ["Nb", 0.2875, 0.9651, 0.7998], ["O", 0.9859, 0.9637, 0.7787], ["Hf", 0.3731, 0.3047, 0.9282], ["O", 0.1528, 0.4034, 0.9638], ["Hf", 0.5226, 0.846, 0.7922], ["O", 0.1358, 0.8494, 0.9593], ["O", 0.1927, 0.834, 0.6723], ["Hf", 0.3344, 0.5452, 0.7613], ["O", 0.295, 0.9628, 0.8412], ["O", 0.3323, 0.7097, 0.7748], ["O", 0.7162, 0.1581, 0.8464], ["Hf", 0.9689, 0.819, 0.7498], ["O", 0.2948, 0.1281, 0.7919], ["O", 0.7342, 0.9712, 0.7869], ["O", 0.1051, 0.808, 0.7897], ["O", 0.2772, 0.1459, 0.9592], ["O", 0.268, 0.383, 0.7875], ["O", 0.9342, 0.6237, 0.7318], ["O", 0.6902, 0.0332, 0.9106], ["O", 0.6027, 0.7802, 0.8938], ["O", 0.4552, 0.9851, 0.7878], ["Hf", 0.8337, 0.7763, 0.8727], ["O", 0.9307, 0.3618, 0.7381], ["O", 0.6835, 0.3242, 0.6728], ["O", 0.3604, 0.6659, 0.6719], ["O", 0.4192, 0.0909, 0.7259], ["O", 0.9945, 0.7542, 0.8599], ["Hf", 0.8775, 0.3241, 0.8265], ["O", 0.2871, 0.1367, 0.6722], ["O", 0.5276, 0.4078, 0.8099], ["O", 0.5053, 0.9972, 0.9557], ["O", 0.8646, 0.1699, 0.6743], ["O", 0.4424, 0.4461, 0.9603], ["O", 0.9816, 0.4723, 0.6758], ["Hf", 0.6505, 0.6072, 0.8072], ["Nb", 0.2768, 0.9961, 0.696], ["O", 0.8112, 0.6163, 0.7817], ["O", 0.3399, 0.687, 0.9586], ["O", 0.0229, 0.356, 0.8564], ["Hf", 0.1224, 0.2665, 0.8742], ["O", 0.3463, 0.6662, 0.9036], ["O", 0.2098, 0.917, 0.901], ["Hf", 0.8294, 0.1557, 0.7609], ["O", 0.1148, 0.1476, 0.8376], ["Hf", 0.5056, 0.8377, 0.9276], ["Nb", 0.204, 0.531, 0.933], ["O", 0.9454, 0.207, 0.8015], ["O", 0.2064, 0.456, 0.7242], ["O", 0.4535, 0.235, 0.8583], ["O", 0.8098, 0.1617, 0.9582], ["O", 0.979, 0.5122, 0.8002], ["Hf", 0.9257, 0.0203, 0.8139], ["O", 0.7082, 0.3483, 0.9588], ["O", 0.6256, 0.6048, 0.854], ["O", 0.6836, 0.875, 0.6734], ["O", 0.8218, 0.9595, 0.8561], ["O", 0.5143, 0.4529, 0.8996], ["O", 0.9245, 0.9003, 0.9098], ["O", 0.4704, 0.9663, 0.8888], ["Hf", 0.1192, 0.9787, 0.9325], ["O", 0.4749, 0.4719, 0.671], ["O", 0.6961, 0.3715, 0.7284], ["O", 0.8419, 0.6397, 0.9604], ["Hf", 0.6458, 0.1769, 0.9315], ["O", 0.9554, 0.1458, 0.7261], ["O", 0.7565, 0.2674, 0.784], ["Hf", 0.4498, 0.5734, 0.8806], ["Hf", 0.0198, 0.328, 0.7012], ["O", 0.0398, 0.538, 0.9287], ["O", 0.7933, 0.4726, 0.8391], ["Hf", 0.8321, 0.5076, 0.6947], ["O", 0.3188, 0.4209, 0.852], ["O", 0.6576, 0.8497, 0.9558], ["O", 0.9787, 0.9899, 0.6724], ["O", 0.5158, 0.8276, 0.8356], ["O", 0.2229, 0.1554, 0.9001], ["O", 0.8344, 0.8511, 0.7258], ["Hf", 0.8563, 0.0295, 0.9317], ["Hf", 0.6392, 0.4096, 0.8699], ["O", 0.8388, 0.7801, 0.8236], ["Nb", 0.3629, 0.5232, 0.692], ["Hf", 0.956, 0.6695, 0.82], ["O", 0.9847, 0.183, 0.9071]]}, "structure_after_r2scan": {"lattice_angstrom": [[9.567, 5.524, 0.0], [-9.567, 5.524, 0.0], [0.0, 0.0, 44.413]], "sites_fractional": [["Ga", 0.0016, 0.4961, 0.6328], ["Ga", 0.1704, 0.8322, 0.6314], ["Ga", 0.0015, 0.9995, 0.6307], ["Ga", 0.1714, 0.3356, 0.6304], ["Ga", 0.3373, 0.6682, 0.6308], ["Ga", 0.3322, 0.1653, 0.6309], ["Ga", 0.5031, 0.4978, 0.6298], ["Ga", 0.6685, 0.8371, 0.6325], ["Ga", 0.4996, 0.0032, 0.6333], ["Ga", 0.6698, 0.3301, 0.6317], ["Ga", 0.8343, 0.6667, 0.6315], ["Ga", 0.8383, 0.1658, 0.633], ["N", 0.167, 0.663, 0.618], ["N", 0.3345, 0.0005, 0.6165], ["N", 0.1672, 0.1673, 0.6169], ["N", 0.3373, 0.5015, 0.616], ["N", 0.5021, 0.8378, 0.6181], ["N", 0.5025, 0.3296, 0.6173], ["N", 0.6681, 0.6694, 0.6177], ["N", 0.8355, 0.0003, 0.6168], ["N", 0.6707, 0.164, 0.618], ["N", 0.8364, 0.4989, 0.6174], ["N", 0.003, 0.8329, 0.6176], ["N", 0.0024, 0.3327, 0.6174], ["Ga", 0.1662, 0.6657, 0.5736], ["Ga", 0.334, 0.0001, 0.5732], ["Ga", 0.1666, 0.1668, 0.5731], ["Ga", 0.3336, 0.5003, 0.5727], ["Ga", 0.5007, 0.8348, 0.5738], ["Ga", 0.5005, 0.3324, 0.5733], ["Ga", 0.6671, 0.6678, 0.5735], ["Ga", 0.8334, 0.0004, 0.5734], ["Ga", 0.6672, 0.1658, 0.5739], ["Ga", 0.834, 0.4997, 0.5736], ["Ga", 0.0005, 0.8333, 0.5735], ["Ga", 0.9997, 0.3332, 0.5735], ["N", 0.0, 0.5, 0.5589], ["N", 0.1667, 0.8333, 0.5589], ["N", 0.0, 0.0, 0.5589], ["N", 0.1667, 0.3333, 0.5589], ["N", 0.3333, 0.6667, 0.5589], ["N", 0.3333, 0.1667, 0.5589], ["N", 0.5, 0.5, 0.5589], ["N", 0.6667, 0.8333, 0.5589], ["N", 0.5, 0.0, 0.5589], ["N", 0.6667, 0.3333, 0.5589], ["N", 0.8333, 0.6667, 0.5589], ["N", 0.8333, 0.1667, 0.5589], ["Ga", 0.0, 0.5, 0.5148], ["Ga", 0.1667, 0.8333, 0.5148], ["Ga", 0.0, 0.0, 0.5148], ["Ga", 0.1667, 0.3333, 0.5148], ["Ga", 0.3333, 0.6667, 0.5148], ["Ga", 0.3333, 0.1667, 0.5148], ["Ga", 0.5, 0.5, 0.5148], ["Ga", 0.6667, 0.8333, 0.5148], ["Ga", 0.5, 0.0, 0.5148], ["Ga", 0.6667, 0.3333, 0.5148], ["Ga", 0.8333, 0.6667, 0.5148], ["Ga", 0.8333, 0.1667, 0.5148], ["N", 0.1667, 0.6667, 0.5004], ["N", 0.3333, 1.0, 0.5004], ["N", 0.1667, 0.1667, 0.5004], ["N", 0.3333, 0.5, 0.5004], ["N", 0.5, 0.8333, 0.5004], ["N", 0.5, 0.3333, 0.5004], ["N", 0.6667, 0.6667, 0.5004], ["N", 0.8333, 1.0, 0.5004], ["N", 0.6667, 0.1667, 0.5004], ["N", 0.8333, 0.5, 0.5004], ["N", 0.0, 0.8333, 0.5004], ["N", 1.0, 0.3333, 0.5004], ["Ga", 0.1667, 0.6667, 0.4563], ["Ga", 0.3333, 1.0, 0.4563], ["Ga", 0.1667, 0.1667, 0.4563], ["Ga", 0.3333, 0.5, 0.4563], ["Ga", 0.5, 0.8333, 0.4563], ["Ga", 0.5, 0.3333, 0.4563], ["Ga", 0.6667, 0.6667, 0.4563], ["Ga", 0.8333, 1.0, 0.4563], ["Ga", 0.6667, 0.1667, 0.4563], ["Ga", 0.8333, 0.5, 0.4563], ["Ga", 0.0, 0.8333, 0.4563], ["Ga", 1.0, 0.3333, 0.4563], ["N", 0.0, 0.5, 0.4419], ["N", 0.1667, 0.8333, 0.4419], ["N", 0.0, 0.0, 0.4419], ["N", 0.1667, 0.3333, 0.4419], ["N", 0.3333, 0.6667, 0.4419], ["N", 0.3333, 0.1667, 0.4419], ["N", 0.5, 0.5, 0.4419], ["N", 0.6667, 0.8333, 0.4419], ["N", 0.5, 0.0, 0.4419], ["N", 0.6667, 0.3333, 0.4419], ["N", 0.8333, 0.6667, 0.4419], ["N", 0.8333, 0.1667, 0.4419], ["Ga", 0.0, 0.5, 0.3978], ["Ga", 0.1667, 0.8333, 0.3978], ["Ga", 0.0, 0.0, 0.3978], ["Ga", 0.1667, 0.3333, 0.3978], ["Ga", 0.3333, 0.6667, 0.3978], ["Ga", 0.3333, 0.1667, 0.3978], ["Ga", 0.5, 0.5, 0.3978], ["Ga", 0.6667, 0.8333, 0.3978], ["Ga", 0.5, 0.0, 0.3978], ["Ga", 0.6667, 0.3333, 0.3978], ["Ga", 0.8333, 0.6667, 0.3978], ["Ga", 0.8333, 0.1667, 0.3978], ["N", 0.1667, 0.6667, 0.3834], ["N", 0.3333, 1.0, 0.3834], ["N", 0.1667, 0.1667, 0.3834], ["N", 0.3333, 0.5, 0.3834], ["N", 0.5, 0.8333, 0.3834], ["N", 0.5, 0.3333, 0.3834], ["N", 0.6667, 0.6667, 0.3834], ["N", 0.8333, 1.0, 0.3834], ["N", 0.6667, 0.1667, 0.3834], ["N", 0.8333, 0.5, 0.3834], ["N", 0.0, 0.8333, 0.3834], ["N", 1.0, 0.3333, 0.3834], ["H", 0.3333, 1.0, 0.3605], ["H", 0.1667, 0.1667, 0.3605], ["H", 0.3333, 0.5, 0.3605], ["H", 0.5, 0.8333, 0.3605], ["H", 0.6667, 0.6667, 0.3605], ["H", 0.6667, 0.1667, 0.3605], ["H", 0.8333, 0.5, 0.3605], ["H", 0.0, 0.8333, 0.3605], ["H", 1.0, 0.3333, 0.3605], ["Ga", 0.9984, 0.4994, 0.0072], ["Ga", 0.1623, 0.8361, 0.9989], ["Ga", 0.9982, 0.0026, 0.0028], ["Ga", 0.1675, 0.3383, 0.0016], ["Ga", 0.3353, 0.6682, 0.0008], ["Ga", 0.3278, 0.1649, 0.9997], ["Ga", 0.4965, 0.496, 0.9985], ["Ga", 0.6654, 0.8343, 0.9975], ["Ga", 0.4979, 0.9988, 0.9981], ["Ga", 0.6696, 0.3351, 0.9998], ["Ga", 0.8346, 0.6678, 0.9988], ["Ga", 0.8286, 0.1653, 0.9992], ["N", 0.1664, 0.6687, 0.0137], ["N", 0.3328, 0.9998, 0.0136], ["N", 0.166, 0.1719, 0.0155], ["N", 0.3351, 0.5034, 0.0153], ["N", 0.5002, 0.835, 0.0139], ["N", 0.5001, 0.3302, 0.0137], ["N", 0.6649, 0.666, 0.0123], ["N", 0.8283, 0.9996, 0.0147], ["N", 0.663, 0.1656, 0.014], ["N", 0.8323, 0.5004, 0.0157], ["N", 0.9967, 0.8338, 0.0153], ["N", 0.9954, 0.3307, 0.0153], ["Ga", 0.1684, 0.6689, 0.0588], ["Ga", 0.3341, 0.0004, 0.0577], ["Ga", 0.1671, 0.1674, 0.0589], ["Ga", 0.3345, 0.5007, 0.0586], ["Ga", 0.5012, 0.8346, 0.0579], ["Ga", 0.4999, 0.3328, 0.0578], ["Ga", 0.6663, 0.667, 0.0571], ["Ga", 0.8317, 0.9994, 0.0583], ["Ga", 0.6657, 0.1661, 0.0578], ["Ga", 0.8314, 0.5001, 0.0594], ["Ga", 0.9993, 0.8329, 0.0585], ["Ga", 0.9989, 0.331, 0.0593], ["N", 0.0, 0.5, 0.0729], ["N", 0.1667, 0.8333, 0.0729], ["N", 0.0, 0.0, 0.0729], ["N", 0.1667, 0.3333, 0.0729], ["N", 0.3333, 0.6667, 0.0729], ["N", 0.3333, 0.1667, 0.0729], ["N", 0.5, 0.5, 0.0729], ["N", 0.6667, 0.8333, 0.0729], ["N", 0.5, 0.0, 0.0729], ["N", 0.6667, 0.3333, 0.0729], ["N", 0.8333, 0.6667, 0.0729], ["N", 0.8333, 0.1667, 0.0729], ["Ga", 0.0, 0.5, 0.117], ["Ga", 0.1667, 0.8333, 0.117], ["Ga", 0.0, 0.0, 0.117], ["Ga", 0.1667, 0.3333, 0.117], ["Ga", 0.3333, 0.6667, 0.117], ["Ga", 0.3333, 0.1667, 0.117], ["Ga", 0.5, 0.5, 0.117], ["Ga", 0.6667, 0.8333, 0.117], ["Ga", 0.5, 0.0, 0.117], ["Ga", 0.6667, 0.3333, 0.117], ["Ga", 0.8333, 0.6667, 0.117], ["Ga", 0.8333, 0.1667, 0.117], ["N", 0.1667, 0.6667, 0.1314], ["N", 0.3333, 1.0, 0.1314], ["N", 0.1667, 0.1667, 0.1314], ["N", 0.3333, 0.5, 0.1314], ["N", 0.5, 0.8333, 0.1314], ["N", 0.5, 0.3333, 0.1314], ["N", 0.6667, 0.6667, 0.1314], ["N", 0.8333, 1.0, 0.1314], ["N", 0.6667, 0.1667, 0.1314], ["N", 0.8333, 0.5, 0.1314], ["N", 0.0, 0.8333, 0.1314], ["N", 1.0, 0.3333, 0.1314], ["Ga", 0.1667, 0.6667, 0.1754], ["Ga", 0.3333, 1.0, 0.1754], ["Ga", 0.1667, 0.1667, 0.1754], ["Ga", 0.3333, 0.5, 0.1754], ["Ga", 0.5, 0.8333, 0.1754], ["Ga", 0.5, 0.3333, 0.1754], ["Ga", 0.6667, 0.6667, 0.1754], ["Ga", 0.8333, 1.0, 0.1754], ["Ga", 0.6667, 0.1667, 0.1754], ["Ga", 0.8333, 0.5, 0.1754], ["Ga", 0.0, 0.8333, 0.1754], ["Ga", 1.0, 0.3333, 0.1754], ["N", 0.0, 0.5, 0.1898], ["N", 0.1667, 0.8333, 0.1898], ["N", 0.0, 0.0, 0.1898], ["N", 0.1667, 0.3333, 0.1898], ["N", 0.3333, 0.6667, 0.1898], ["N", 0.3333, 0.1667, 0.1898], ["N", 0.5, 0.5, 0.1898], ["N", 0.6667, 0.8333, 0.1898], ["N", 0.5, 0.0, 0.1898], ["N", 0.6667, 0.3333, 0.1898], ["N", 0.8333, 0.6667, 0.1898], ["N", 0.8333, 0.1667, 0.1898], ["Ga", 0.0, 0.5, 0.2339], ["Ga", 0.1667, 0.8333, 0.2339], ["Ga", 0.0, 0.0, 0.2339], ["Ga", 0.1667, 0.3333, 0.2339], ["Ga", 0.3333, 0.6667, 0.2339], ["Ga", 0.3333, 0.1667, 0.2339], ["Ga", 0.5, 0.5, 0.2339], ["Ga", 0.6667, 0.8333, 0.2339], ["Ga", 0.5, 0.0, 0.2339], ["Ga", 0.6667, 0.3333, 0.2339], ["Ga", 0.8333, 0.6667, 0.2339], ["Ga", 0.8333, 0.1667, 0.2339], ["N", 0.1667, 0.6667, 0.2483], ["N", 0.3333, 1.0, 0.2483], ["N", 0.1667, 0.1667, 0.2483], ["N", 0.3333, 0.5, 0.2483], ["N", 0.5, 0.8333, 0.2483], ["N", 0.5, 0.3333, 0.2483], ["N", 0.6667, 0.6667, 0.2483], ["N", 0.8333, 1.0, 0.2483], ["N", 0.6667, 0.1667, 0.2483], ["N", 0.8333, 0.5, 0.2483], ["N", 0.0, 0.8333, 0.2483], ["N", 1.0, 0.3333, 0.2483], ["H", 0.3333, 1.0, 0.2713], ["H", 0.1667, 0.1667, 0.2713], ["H", 0.3333, 0.5, 0.2713], ["H", 0.5, 0.8333, 0.2713], ["H", 0.6667, 0.6667, 0.2713], ["H", 0.6667, 0.1667, 0.2713], ["H", 0.8333, 0.5, 0.2713], ["H", 0.0, 0.8333, 0.2713], ["H", 1.0, 0.3333, 0.2713], ["Nb", 0.8476, 0.9769, 0.6975], ["O", 0.1484, 0.9373, 0.7257], ["Hf", 0.3447, 0.2874, 0.8207], ["O", 0.4733, 0.1785, 0.9181], ["O", 0.556, 0.6628, 0.7843], ["O", 0.9942, 0.0164, 0.9621], ["Hf", 0.6597, 0.9712, 0.8642], ["O", 0.7938, 0.5939, 0.8954], ["O", 0.4818, 0.5972, 0.7261], ["O", 0.1869, 0.361, 0.6718], ["Hf", 0.8599, 0.456, 0.763], ["Nb", 0.366, 0.0472, 0.8825], ["O", 0.6947, 0.0703, 0.7283], ["O", 0.2703, 0.4111, 0.9091], ["Hf", 0.8473, 0.5132, 0.9286], ["Hf", 0.6144, 0.1718, 0.7071], ["O", 0.8279, 0.6466, 0.672], ["O", 0.7321, 0.3354, 0.8996], ["O", 0.4871, 0.0355, 0.674], ["Nb", 0.3043, 0.96, 0.8003], ["O", 0.001, 0.9636, 0.7793], ["Hf", 0.3831, 0.3046, 0.9279], ["O", 0.1603, 0.3991, 0.9632], ["Hf", 0.5364, 0.8397, 0.7926], ["O", 0.1464, 0.8499, 0.9592], ["O", 0.2024, 0.8398, 0.672], ["Hf", 0.3518, 0.5394, 0.7615], ["O", 0.3122, 0.9556, 0.8417], ["O", 0.3446, 0.6991, 0.7766], ["O", 0.7259, 0.1529, 0.8455], ["Hf", 0.9844, 0.8215, 0.7496], ["O", 0.3177, 0.1265, 0.7935], ["O", 0.748, 0.9704, 0.787], ["O", 0.1203, 0.8067, 0.7895], ["O", 0.2811, 0.1486, 0.9594], ["O", 0.3148, 0.3837, 0.7879], ["O", 0.9458, 0.6253, 0.732], ["O", 0.7019, 0.0349, 0.9101], ["O", 0.6075, 0.7814, 0.8946], ["O", 0.469, 0.9778, 0.7867], ["Hf", 0.8496, 0.7768, 0.8728], ["O", 0.9469, 0.3627, 0.7385], ["O", 0.6907, 0.3273, 0.6728], ["O", 0.3614, 0.6636, 0.672], ["O", 0.4323, 0.0963, 0.7257], ["O", 0.0105, 0.7572, 0.8598], ["Hf", 0.8891, 0.3229, 0.8268], ["O", 0.2967, 0.141, 0.6721], ["O", 0.5593, 0.4103, 0.819], ["O", 0.5115, 0.9968, 0.9558], ["O", 0.8681, 0.1702, 0.6746], ["O", 0.4587, 0.4494, 0.9594], ["O", 0.9886, 0.4714, 0.6759], ["Hf", 0.6678, 0.6101, 0.8082], ["Nb", 0.2897, 0.0019, 0.6957], ["O", 0.823, 0.61, 0.7829], ["O", 0.3434, 0.6834, 0.9585], ["O", 0.0325, 0.3501, 0.8569], ["Hf", 0.1338, 0.2642, 0.8746], ["O", 0.3499, 0.6619, 0.9036], ["O", 0.212, 0.9106, 0.9012], ["Hf", 0.84, 0.1548, 0.7613], ["O", 0.1307, 0.1477, 0.8378], ["Hf", 0.5079, 0.8362, 0.9274], ["Nb", 0.2086, 0.5271, 0.9327], ["O", 0.9603, 0.2077, 0.8011], ["O", 0.2188, 0.4455, 0.7251], ["O", 0.4532, 0.2262, 0.8591], ["O", 0.8172, 0.1607, 0.9581], ["O", 0.9952, 0.5101, 0.8], ["Hf", 0.9403, 0.0223, 0.814], ["O", 0.7119, 0.3444, 0.9585], ["O", 0.6397, 0.6162, 0.8548], ["O", 0.6906, 0.8733, 0.6735], ["O", 0.8332, 0.9582, 0.8559], ["O", 0.5226, 0.4489, 0.8984], ["O", 0.9334, 0.8989, 0.9099], ["O", 0.479, 0.9636, 0.8903], ["Hf", 0.1262, 0.9783, 0.9329], ["O", 0.4815, 0.4739, 0.6707], ["O", 0.7112, 0.3701, 0.7287], ["O", 0.8506, 0.636, 0.9597], ["Hf", 0.6522, 0.1743, 0.9306], ["O", 0.9641, 0.1431, 0.7259], ["O", 0.7692, 0.2678, 0.7842], ["Hf", 0.4595, 0.5741, 0.8808], ["Hf", 0.0291, 0.3247, 0.7015], ["O", 0.0415, 0.5295, 0.9287], ["O", 0.8176, 0.4729, 0.8405], ["Hf", 0.8424, 0.5093, 0.6949], ["O", 0.3303, 0.42, 0.8524], ["O", 0.663, 0.8504, 0.9558], ["O", 0.9849, 0.9929, 0.6724], ["O", 0.5282, 0.8221, 0.8359], ["O", 0.2336, 0.1514, 0.8999], ["O", 0.8463, 0.8502, 0.7259], ["Hf", 0.8624, 0.0265, 0.9318], ["Hf", 0.6448, 0.4123, 0.8668], ["O", 0.853, 0.7784, 0.8236], ["Nb", 0.37, 0.5236, 0.6921], ["Hf", 0.9722, 0.6679, 0.8203], ["O", 0.9979, 0.1792, 0.9079]]}, "definitions": "The barrier for holes is the channel's valence edge less the insulator's, and that for electrons is the insulator's conduction edge less the channel's. By our own rule, the glass's valence edge passes over one filled level for every 20 anions, which in oxides usually puts it 0.2 to 0.7 eV under the highest, and with nitrogen can put it further. Its conduction edge passes over up to as many empty levels that are spread over fewer than ten atoms.", "run_times": ["r²SCAN and HSE06 on the channel's crystal (4 atoms): 11 s on 16 vCPUs (Intel Xeon).", "melt, quench and vibrations of the glass with PET-MAD, 6 runs (93 atoms): 2,270 to 2,633 s each on 4 vCPUs (AMD EPYC).", "r²SCAN relaxation of the glass in the DFT code, 6 runs (93 atoms): 191 to 855 s each on 16 vCPUs (AMD EPYC, Intel Xeon).", "levels of the glass in the DFT code, once with HSE06 and twice with dielectric-dependent PBE0, 6 runs (93 atoms): 351 to 581 s each on 16 vCPUs (AMD EPYC).", "melt and quench of the insulator on the channel with PET-MAD, 10 runs (270 atoms): 647 to 4,005 s each on 16 vCPUs (AMD EPYC, Intel Xeon).", "r²SCAN relaxation of the stack in the DFT code, 10 runs (360 atoms): 388 to 1,574 s each on 16 vCPUs (AMD EPYC, Intel Xeon)."]}